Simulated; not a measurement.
{"formula": "Sr4PtI4", "space_group": "C2/m", "property": "relaxed structure and formation energy", "method": {"name": "r²SCAN+rVV10", "program": "our DFT code"}, "notes": ["A learned potential took the relaxation's first steps, and DFT finished it. No distortion of lower symmetry was looked for, except any that an order of spins or orbitals brings, so the crystal may be unstable against one.", "The values with spin–orbit coupling rest on a further run, with no atom moved and the spins started along c. All the others leave it out. In our tests on six compounds, our DFT code and VASP differed by 0.01 eV per atom on average in the coupling's effect on the formation energy.", "The hull is built from a list of measured and predicted phases of these elements, in the same method. Most of those were relaxed by a learned potential and then loosely by DFT, which in a few left the potential's cell as it was.", "In our tests the cohesive energies of 22 transition metals missed by 0.4 eV per atom on average, and a compound carries its elements' errors in proportion.", "A label such as Sr1 counts that element's sites, in the structure's order.", "The formation energy is relative to fcc Sr (ferromagnetic in r²SCAN+rVV10, unlike the real metal; the moments lower that metal by about 8 meV per Sr atom), fcc Pt and solid I₂.", "Our list of phases has no other structure of this formula, so none was compared.", "Without a U, r²SCAN+rVV10 can turn an insulating oxide or halide with moments into a metal.", "r²SCAN+rVV10 can give a metal moments that are too large, or that the real one lacks, and can choose the wrong order."], "caution": "Some of these results are doubtful; see the notes after them.", "values": {"formation_energy_eV_per_atom": -1.515, "energy_above_hull_meV_per_atom": 8, "cohesive_energy_eV_per_atom": 3.71, "band_gap_eV": 0.0, "states_at_fermi_level_per_eV_per_atom": 0.21, "unenhanced_sommerfeld_coefficient_mJ_per_K2_per_mol_of_atoms": 0.49, "density_g_per_cm3": 5.02, "volume_Å3_per_atom": 38.75, "magnetic_order": "antiferromagnetic", "kind_of_order_is_decided_in_this_method": true, "net_moment_μB_per_formula_unit": 0.0, "formation_energy_with_spin_orbit_eV_per_atom": -1.492, "band_gap_with_spin_orbit_eV": 0.0, "states_at_fermi_level_with_spin_orbit_per_eV_per_atom": 0.28, "dimensions_of_bonding": 3, "is_polar": false, "nearest_neighbours_Å": {"Sr–Pt": 2.98, "Sr–I": 3.34}, "neighbours": {"Sr1": "1 Pt at 3.02 Å and 5 I (2 at 3.34, 1 at 3.38 and 2 at 3.39 Å)", "Sr2": "2 Pt at 2.98 Å (97° apart) and 4 I (1 at 3.45, 1 at 3.46 and 2 at 3.47 Å)", "Pt": "6 Sr (4 at 2.98 and 2 at 3.02 Å) [octahedron, angles 83 to 97°]", "I1": "5 Sr (2 at 3.39, 1 at 3.46 and 2 at 3.47 Å)", "I2": "4 Sr (2 at 3.34, 1 at 3.38 and 1 at 3.45 Å)"}, "shortest_distances_of_other_pairs_Å": {"Sr–Sr": 3.94}, "lowest_mixture_of_other_formulas": [{"formula": "SrI2", "space_group": "Pnma", "share_of_atoms": 0.6, "formation_energy_eV_per_atom": -1.944, "structure_is_from": "the Materials Project"}, {"formula": "Sr7Pt3", "space_group": "Pnma", "share_of_atoms": 0.222, "formation_energy_eV_per_atom": -0.628, "structure_is_from": "the Materials Project"}, {"formula": "Sr2PtI", "space_group": "P2_1/m", "share_of_atoms": 0.178, "formation_energy_eV_per_atom": -1.219, "structure_is_by_analogy": true}], "energy_above_that_mixture_meV_per_atom": 8}, "structure": {"cell": {"a": 15.77, "b": 4.474, "c": 11.457, "beta": 120.38}, "sites": [["Sr", "4i", 0.1826, 0, 0.2765], ["Sr", "4i", 0.4196, 0, 0.0872], ["Pt", "2a", 0, 0, 0], ["I", "4i", 0.1898, 0, 0.7973], ["I", "4i", 0.3934, 0, 0.5794]], "relaxed_in": "r²SCAN+rVV10", "before_relaxation": {"source": "a guess, made by putting other elements into another crystal's structure, and relaxing or resizing it with learned potentials", "space_group": "C2/m", "cell": {"a": 16.045, "b": 4.508, "c": 11.5, "beta": 121.57}, "sites": [["Sr", "4i", 0.1808, 0, 0.2727], ["Sr", "4i", 0.4185, 0, 0.0903], ["Pt", "2a", 0, 0, 0], ["I", "4i", 0.19, 0, 0.7952], ["I", "4i", 0.3917, 0, 0.582]]}}, "notes_on_the_results": {"notes": ["The states at the Fermi level are averaged over about 0.1 eV. Its bands overlap so little that this average may be what gives it most of them, so they and the Sommerfeld coefficient are only rough.", "Through its 5 I, Sr1 shares edges with 5 Sr, and corners with 7 Sr (Sr–I–Sr 77 to 173°). Through its 4 I, Sr2 shares edges with 3 Sr, and corners with 9 Sr (Sr–I–Sr 77 to 173°). That count leaves out Pt.", "The relaxed crystal is itself among the listed phases, one built by analogy with a form of Sr₄RhI₄.", "It has no gap, as the valence and conduction bands overlap, by at least 0.08 eV.", "With spin–orbit coupling it has no gap, as the valence and conduction bands overlap by at least 0.02 eV. Without it there is none, as they overlap by at least 0.08 eV. The two overlaps come from different k-points, so a change in them needn't all be the coupling's."], "on_the_method": {"known_error": "On compounds with a large volume per atom in our tests, it missed measured formation enthalpies by 0.06 eV per atom and volumes by 1.7% on average. Its competing phases and elements may have used any of our builds. Put on one zero, their energies agreed within 0.13 meV per atom in nine of ten, but about one magnetic run in fifty ended in another state."}}, "run_times": {"relaxation_and_ground_state": ["The learned potential PET-MAD, first guess at the structure, which DFT may not use (9 atoms): 8 s on 4 vCPUs (AMD EPYC).", "Our DFT code, r²SCAN+rVV10 single point, 2 runs (9 atoms): 18 s (30 k-points, spin-polarised) and 25 s (108 k-points, light settings) on 4 vCPUs (Intel Xeon).", "Our DFT code, r²SCAN+rVV10 single point, 6 runs (spin-polarised, light settings): from 7 s (9 atoms, 120 k-points) to 52 s (18 atoms, 60 k-points) on 16 vCPUs, summing to 2.5 min.", "Our DFT code, r²SCAN+rVV10 relaxation, 4 runs (spin-polarised): from 17 s (9 atoms, 288 k-points, 2 steps) to 88 s (9 atoms, 108 k-points, 12 steps) on 16 vCPUs, summing to 3.9 min.", "Our DFT code, r²SCAN+rVV10 single point with band energies, 2 runs (18 atoms, 144 k-points, spin-polarised): 61 s (bands at 37 k-points) and 2.1 min (bands at 148 k-points) on 16 vCPUs (Intel Xeon).", "Our DFT code, r²SCAN+rVV10 single point with density of states (18 atoms, 40 k-points, 320-point k-mesh for the density of states, spin-polarised): 4.9 min on 16 vCPUs (Intel Xeon).", "Our DFT code, r²SCAN+rVV10+SOC single point with density of states (18 atoms, 40 k-points, 320-point k-mesh for the density of states): 34 min on 16 vCPUs (Intel Xeon).", "Our DFT code, r²SCAN+rVV10+SOC single point with band energies (18 atoms, 40 k-points, bands at 12 k-points): 1.8 min on 16 vCPUs (Intel Xeon).", "Together these used 13 vCPU-hours."]}}